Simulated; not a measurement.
{"formula": "NiZn2", "space_group": "Pnma", "property": "plasma frequency and Fermi velocity", "method": {"name": "r²SCAN", "program": "The DFT code and BoltzTraP2 26.3.1", "known_error": "In our tests on 28 metals, its plasma frequencies missed the measured ones by 13% in the median and were mostly too high, most of all in the magnets Fe and FeSn, at 1.7 and 2.6 times the measured."}, "notes": ["BoltzTraP2 interpolated the bands from 234 irreducible k-points. The sums over the Fermi surface are at 300 K, without spin–orbit coupling. The plasma frequency is Drude's, unscreened. All electrons are taken to have one mean free path λ, which isn't calculated. Correlations that make electrons heavier are left out."], "structure": {"cell": {"a": 4.678, "b": 4.123, "c": 7.63}, "sites": [["Ni", "4c", 0.1602, 0.25, 0.1549], ["Zn", "4c", 0.1381, 0.25, 0.8217], ["Zn", "4c", 0.1611, 0.25, 0.4805]], "relaxed_in": "r²SCAN", "starting_structure": "a calculated one from the Alexandria database"}, "values": {"plasma_frequency_eV": 5.7, "rms_fermi_velocity_1e5_m_per_s": 7.3, "resistivity_times_mean_free_path_1e-16_ohm_m2": 11.5, "lowest_plasma_frequency_eV": 4.38, "highest_plasma_frequency_eV": 7.16, "resistivity_times_mean_free_path_along_best_axis_1e-16_ohm_m2": 7.59, "resistivity_times_mean_free_path_along_worst_axis_1e-16_ohm_m2": 19.7}, "ground_state": {"method": "r²SCAN", "program": "dft", "energy_above_hull_meV_per_atom": 27, "magnetic_order": "none"}, "notes_on_the_results": {"notes": ["The plasma frequency is 7.16 eV along b, 5.19 along a and 4.38 along c, with a root mean square of 5.70. On their own k-mesh, these sums have 0.29 states per eV and atom at the Fermi level.", "The resistivity times λ is 7.59 × 10⁻¹⁶ Ω m² along b, 12.6 along a and 19.7 along c, with a harmonic mean of 11.5."]}, "run_times": {"this_property": ["r²SCAN single point with band energies, 3 runs (12 atoms, 320 k-points): from 13 s (bands at 105 k-points) to 27 s (bands at 320 k-points) on 16 vCPUs (Intel Xeon), summing to 63 s.", "BoltzTraP2, band interpolation and Boltzmann transport, 2 runs (12 atoms, 7 bands): 8 s (105 irreducible k-points) and 10 s (234 irreducible k-points) on 4 vCPUs (Intel Xeon).", "Together these used 18 vCPU-minutes."]}}